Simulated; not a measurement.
{"formula": "Mg2CdZn2Se5", "space_group": "Imm2", "property": "refractive index and optical absorption", "method": {"name": "r²SCAN+rVV10 by independent particles, moved to HSE06's gap, without excitons, local fields, phonons or spin–orbit coupling", "program": "dft", "known_error": "In our tests on 54 crystals with direct gaps over 1.2 eV, it missed the refractive index measured below the gap by 3% on average, while Abbe numbers were about a quarter too high, and absorption near the edge was often only half the measured."}, "notes": ["The onsets share the error of HSE06's gap. In our tests on 150 semiconductors to which it gave 1 to 4 eV, HSE06 missed the measured gap by 0.3 eV on average, and was up to about 1 eV too narrow in ionic ones.", "The remaining notes are on the crystal's structure and ground state.", "The gap in r²SCAN+rVV10 is typically 20 to 30% too narrow, by our tests."], "values": {"refractive_index_at_long_wavelengths": 2.31, "electronic_permittivity": 5.35, "refractive_index_at_589_nm": 2.46, "refractive_index_at_589_nm_by_polarisation": {"along a": 2.47, "along b": 2.45, "along c": 2.45}, "birefringence_at_long_wavelengths": 0.006, "birefringence_at_589_nm": 0.023, "abbe_number": null, "onset_of_direct_absorption_at_1_per_μm_eV": 2.62, "onset_above_band_gap_eV": 0.16, "onset_of_direct_absorption_at_10_per_μm_eV": 3.66, "direct_absorption_at_589_nm_per_μm": 0, "efficiency_of_an_ideal_solar_cell_0.5_μm_thick_by_direct_absorption_percent": 10.6}, "structure": {"cell": {"a": 4.117, "b": 20.597, "c": 5.889}, "sites": [["Mg", "4d", 0, 0.2003, 0], ["Cd", "2a", 0, 0, 0.0048], ["Zn", "4d", 0, 0.4004, 0.0012], ["Se", "2b", 0, 0.5, 0.2264], ["Se", "4d", 0, 0.1029, 0.2706], ["Se", "4d", 0, 0.3035, 0.2442]], "relaxed_in": "r²SCAN+rVV10", "starting_structure": "a calculated one, made by putting other elements into a structure from the Materials Project or the Crystallography Open Database and relaxing it with the learned potential PET-OMat"}, "ground_state": {"method": "r²SCAN+rVV10", "program": "dft", "energy_above_hull_meV_per_atom": 21, "magnetic_order": "none"}, "notes_on_the_results": {"notes": ["Every transition is moved up by 0.50 eV, which makes the least direct gap 2.47 eV, as in HSE06. That is also its band gap, to within 0.02 eV.", "The transition across r²SCAN+rVV10's least direct gap, at Γ, is allowed: its Kane energy 2|p|²/m is 3.2 eV, as a mean over polarisations (9.5 along a, 0.00 along b and 0.00 along c).", "Some polarisation reaches 1 per μm at 2.49 eV, and at 2.69 eV all of them do, a spread of 0.19 eV. By axis, it is first reached at 2.49 eV along a, 2.66 eV along b and 2.69 eV along c.", "Up to 9 eV, the mean ε₂, smoothed, has peaks of 11 at 6.1 eV and 7.8 at 8.3 eV.", "The mean index rises by 0.1646 from 656 to 486 nm, for an Abbe number of 8.9, which doesn't count, since the crystal absorbs at or near those wavelengths.", "Sunlight (AM1.5G) offers 6.8 mA/cm² above the band gap of 2.46 eV, of which a film 500 nm thick on a mirror, with no reflection at its front, absorbs 5.3. With only the radiative loss of a perfect absorber with that gap, a film's efficiency would be 10.6%."]}, "run_times": {"this_property": ["HSE06 single point (10 atoms, 48 k-points): 30 min on 16 vCPUs (AMD EPYC).", "r²SCAN+rVV10 single point with independent-particle optics, 2 runs (10 atoms, 60 k-points): 44 s (1 k-point for the optics, 18 empty bands) and 6.3 min (46 empty bands) on 4 vCPUs (Intel Xeon).", "Together these used 8.5 vCPU-hours."]}}